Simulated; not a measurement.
{"formula": "BaNbSbO6", "space_group": "P-31c", "property": "large polarons", "method": {"name": "r²SCAN, by Fröhlich's model and Feynman's solution of it, from the band masses, the Born charges and the vibrations at Γ", "program": "dft", "known_error": "In our tests on six simple semiconductors and halides, the electrons' coupling lay within 20% of the value that follows from measurements in five (listed by Devreese, arXiv:cond-mat/0004497) and was half of it in CuCl (whose measured phonon we took from memory), and holes, edges of d or f bands and compounds of Pb, Bi or Po weren't tested."}, "notes": ["Spin–orbit coupling is left out. Where an edge is made of the levels of Sb, other than s levels, it can change that carrier's mass severalfold, and the other values change with the mass.", "Masses are in electron masses, at the polar phonons' energy from each band edge, and α is the Fröhlich coupling. The model leaves out short-range forces, which can trap a carrier whatever its α.", "The remaining notes are on the crystal's structure and ground state.", "In a wide-gap oxide of Ti, V, Nb, Ta, Mo or W, the gap in r²SCAN is typically 0 to 15% below the measured edge of absorption, by our tests."], "values": {"electron_frohlich_coupling": null, "electron_polaron_binding_meV": null, "electron_polaron_mass_m_e": null, "hole_frohlich_coupling": 4.27, "hole_polaron_binding_meV": 252, "hole_polaron_mass_m_e": 5.5, "mean_longitudinal_polar_phonon_meV": 55}, "structure": {"cell": {"a": 5.368, "c": 11.401}, "sites": [["Ba", "2b", 0, 0, 0], ["Nb", "2c", "1/3", "2/3", 0.25], ["Sb", "2d", "2/3", "1/3", 0.25], ["O", "12i", 0.0012, 0.393, 0.6523]], "relaxed_in": "r²SCAN", "starting_structure": "a calculated one from the Alexandria database"}, "ground_state": {"method": "r²SCAN", "program": "dft", "energy_above_hull_meV_per_atom": 47, "magnetic_order": "none"}, "notes_on_the_results": {"notes": ["ε∞ is 3.68 and ε₀ is 14.4, and 1/ε∞ − 1/ε₀, as a mean over directions, is 0.203. The longitudinal polar modes that screen most lie between 13 and 87 meV. One mean stands for them only roughly.", "Electrons, at Γ: by our interpolation, one of their bands is flat, or curves the other way, in some direction, so no mass is given, and the model isn't applied.", "Holes, at Γ: the conductivity mass is 1.9, and α uses ⟨√m⟩² = 1.6. Summed over the polar modes, α is 4.27, and with a mean phonon of 56 meV the length √(ħ/2mω) is 6.5 Å. The polaron is bound by 252 meV, and its mass is 5.5. Another valley at M, 0.08 eV further from the gap, is left out.", "Each band within 0.12 eV of an edge is calculated out to 0.4 Å⁻¹ from it, and interpolated smoothly between the calculated directions. The conductivity mass is from the carriers' mean squared speed in those bands, by Boltzmann's weights. Their kT is set to two fifths of the phonons' energy, so that a parabolic band's current would be carried at that energy.", "For the coupling and the range of masses, a band is taken as a parabola in each direction, which understates α and the polaron's mass where it flattens further out. Where it doesn't reach the phonons' energy, the parabola is fitted where it comes nearest to that, and is rough. In the coupling, a split-off band counts by its Boltzmann factor at 300 K, or is left out if it's over 0.04 eV away and flat in some direction. A polaron's mass is the conductivity mass times the factor that Feynman's whole solution gives for the ellipsoid that best fits its band."]}, "run_times": {"this_property": ["r²SCAN DFPT Γ-point phonons, permittivity and Born charges with their ground state (18 atoms, 48 k-points, further k-points of its own for the field's response): 33 s on 16 vCPUs (AMD EPYC).", "r²SCAN single point with band energies (18 atoms, 48 k-points, bands at 56 k-points): 5 s on 16 vCPUs (AMD EPYC).", "r²SCAN single point with band energies, 3 runs (18 atoms, 48 k-points, bands at 6 k-points): 11 to 15 s each on 4 vCPUs, summing to 39 s.", "r²SCAN single point with band energies (18 atoms, 48 k-points, bands at 169 k-points): 2.2 min on 4 vCPUs (Intel Xeon).", "Together these used 21 vCPU-minutes."]}}